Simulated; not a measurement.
{"material": "amorphous Zr₀.₇Mg₀.₃O₁.₇ on monolayer WS₂", "family": "amorphous insulators on monolayer channels", "design": {"channel": "WS2", "host": "Zr", "guest": "Mg", "share": 0.3, "nitrogen": 0}, "what": "one periodic stack of amorphous Zr₀.₇Mg₀.₃O₁.₇ and monolayer WS₂, with two interfaces", "formula": "Mg13W12Zr30H8O77S24", "method": "A stack is periodic, with one perfect trigonal prismatic sheet of 12 formula units between the two faces of a film of the insulator. The film was melted and quenched alone by the learned potential PET-MAD, with every mass set to 25 u, and four hydrogens on each face, which extra anions balance (two H₂O in an oxide). Restraints kept it within 21 Å, the anions apart, and each hydrogen on an anion near its face. That potential, with D3's dispersion, laid the sheet on the film and set the stack's height. Then r²SCAN+rVV10 relaxed its atoms for up to about eight steps at Γ, and r²SCAN at one other k-point lined up the sheet and the film's middle by the potentials at their atoms. The insulator's edges are medians over 6 cells of the glass alone, which PET-MAD quenched and r²SCAN relaxed. They are from PBE0 with 1/ε∞ of exact exchange, in one snapshot of PET-MAD's zero-point and 300 K vibrations. The sheet is cut from the 2H crystal, as r²SCAN+rVV10 relaxes that. Its edges are the free sheet's in HSE06, each moved as spin–orbit coupling moves r²SCAN's. The code is our DFT code, but for the crystal, the spin–orbit shifts and the glass's ε∞, which are VASP's.", "check_against_measurements": {"summary": "This method failed its check, against 20 barriers for holes by photoemission on MoS₂ and WS₂ of one or more layers. A change of insulator was 1.31 eV off (root mean square), where 0.5 was allowed and predicting no change gives 1.28. The values were 1.0 eV off, and the worst, one each of TiO₂ and ZnO, 2.5 eV. Three changes of channel on silica were 0.95 eV off, against 0.57. Six conduction edges by internal photoemission were from 0.4 eV too low to 1.4 eV too high. These figures are from before hydrogen was tethered to the anions in the melt. The channel's gap, which the barrier for electrons subtracts, is unchecked, as are the density, the permittivity and the bonds.", "properties": {}}, "caveats": ["The barriers rest on the dipoles of the film's faces, which the potential and the assumed amount of hydrogen set, and the standard errors leave that out. The potential feels no long-range field, and nothing keeps a film unpolarised. So a stack's barriers are for the film's middle, between faces whose own can differ by 2 eV. An insulator that is grown on a sheet may meet it quite differently, and its screening of the sheet's gap isn't included.", "A stack has a gap if r²SCAN gives it over 0.3 eV at its one k-point. The others are averaged in, and the mean is unsound if they are the majority.", "By our own rule, a cell is partly crystallised if its cations' strongest Bragg peak is over half a perfect crystal's. Glassy ones have 0.15 to 0.4 of it, and some lie between.", "The hybrid's gaps of these glasses can miss those of real films by about 2 eV either way. Silica's is 9.9 eV against a measured 8.9 (Afanas'ev and Stesmans, 2000).", "The quick quench leaves defects in some films, such as molecules of water, or silicon with under four anions."], "against_photoemission": "This very pair wasn't compared. In the check's ZrO₂ on monolayer WS₂, the barrier for holes is 0.57 eV below one group's measured value. This design may miss by another amount.", "this_stack": {"electron_barrier_ev": 2.225, "hole_barrier_ev": 1.403, "r2scan_gap_at_one_k_point_ev": 2.374}, "mean_of_all_stacks": {"electron_barrier_ev": 2.061, "hole_barrier_ev": 1.567, "percent_with_a_gap": 100.0}, "partly_crystallised": false, "strongest_bragg_peak_of_the_cations": 0.241, "closest_pair_across_without_hydrogen": {"atoms": "S–O", "angstrom": 2.99}, "hydrogens_on_no_anion": 0, "oxygens_with_two_or_more_hydrogens": 1, "quench_ps": 15.0, "structure_from_learned_potential": {"lattice_angstrom": [[10.97, 0.0, 0.0], [-5.485, 9.5, 0.0], [0.0, 0.0, 23.55]], "sites_fractional": [["W", 0.1607, 0.6851, 0.0624], ["S", 0.8257, 0.35, 0.9967], ["S", 0.8277, 0.3534, 0.1283], ["W", 0.3266, 0.0178, 0.0631], ["S", 0.9945, 0.6841, 0.9956], ["S", 0.9929, 0.6836, 0.1283], ["W", 0.159, 0.1834, 0.0624], ["S", 0.8278, 0.8517, 0.9952], ["S", 0.826, 0.8501, 0.1283], ["W", 0.3275, 0.5178, 0.0614], ["S", 0.9932, 0.1845, 0.9959], ["S", 0.9916, 0.1836, 0.1288], ["W", 0.4932, 0.8514, 0.0626], ["S", 0.1591, 0.5172, 0.9961], ["S", 0.1624, 0.5178, 0.1276], ["W", 0.4938, 0.3519, 0.0619], ["S", 0.1609, 0.0176, 0.9962], ["S", 0.1594, 0.0177, 0.129], ["W", 0.6603, 0.6852, 0.061], ["S", 0.3259, 0.3498, 0.9957], ["S", 0.3258, 0.3512, 0.128], ["W", 0.8261, 0.0169, 0.0622], ["S", 0.4928, 0.6854, 0.9954], ["S", 0.4934, 0.6839, 0.1281], ["W", 0.6602, 0.1843, 0.0629], ["S", 0.327, 0.8527, 0.9968], ["S", 0.3268, 0.8512, 0.1293], ["W", 0.8264, 0.5183, 0.0616], ["S", 0.4933, 0.1837, 0.9968], ["S", 0.4945, 0.1863, 0.1286], ["W", 0.9931, 0.8506, 0.0621], ["S", 0.6599, 0.5172, 0.9948], ["S", 0.6599, 0.5204, 0.1268], ["W", 0.993, 0.3503, 0.0625], ["S", 0.6595, 0.018, 0.9962], ["S", 0.66, 0.0175, 0.129], ["O", 0.2833, 0.744, 0.3871], ["O", 0.6047, 0.3559, 0.7667], ["O", 0.8677, 0.5159, 0.7398], ["Mg", 0.9043, 0.0233, 0.5079], ["Zr", 0.6803, 0.0673, 0.7402], ["Zr", 0.5813, 0.1063, 0.3278], ["Zr", 0.0961, 0.0934, 0.3242], ["O", 0.9894, 0.5282, 0.4625], ["Zr", 0.4235, 0.223, 0.4272], ["Zr", 0.8038, 0.7286, 0.5672], ["O", 0.7688, 0.3072, 0.5359], ["O", 0.9563, 0.4732, 0.3453], ["Zr", 0.5629, 0.6944, 0.6972], ["Zr", 0.8894, 0.4681, 0.2689], ["O", 0.82, 0.5526, 0.5699], ["Zr", 0.3657, 0.9659, 0.5085], ["O", 0.2854, 0.2547, 0.7838], ["O", 0.1743, 0.7956, 0.4876], ["O", 0.8051, 0.0741, 0.4527], ["O", 0.2678, 0.2296, 0.3713], ["Mg", 0.8736, 0.8668, 0.6958], ["O", 0.7455, 0.2169, 0.2766], ["Zr", 0.044, 0.7193, 0.7538], ["Zr", 0.6891, 0.1602, 0.4703], ["O", 0.035, 0.8922, 0.7462], ["O", 0.3984, 0.9669, 0.2927], ["O", 0.2841, 0.6742, 0.2617], ["Mg", 0.4868, 0.8082, 0.4069], ["O", 0.9525, 0.6227, 0.8327], ["O", 0.4956, 0.1927, 0.5088], ["Zr", 0.2189, 0.5616, 0.6257], ["O", 0.9773, 0.8885, 0.5263], ["O", 0.3531, 0.0782, 0.7298], ["Zr", 0.2229, 0.449, 0.2566], ["O", 0.6428, 0.4248, 0.4507], ["O", 0.5816, 0.0679, 0.6674], ["Zr", 0.8455, 0.5202, 0.4064], ["O", 0.6095, 0.3095, 0.8679], ["O", 0.5423, 0.3223, 0.6209], ["Zr", 0.9588, 0.394, 0.7094], ["Mg", 0.4174, 0.1059, 0.6503], ["Zr", 0.8029, 0.9619, 0.376], ["O", 0.1838, 0.4415, 0.3368], ["O", 0.776, 0.2938, 0.408], ["Mg", 0.1767, 0.0891, 0.7235], ["Zr", 0.6283, 0.392, 0.5412], ["Zr", 0.3043, 0.4271, 0.3963], ["O", 0.827, 0.6824, 0.455], ["O", 0.5918, 0.5573, 0.5413], ["O", 0.3316, 0.0276, 0.8635], ["O", 0.1383, 0.3962, 0.4509], ["O", 0.7642, 0.5563, 0.3246], ["Mg", 0.9286, 0.7628, 0.3076], ["O", 0.3876, 0.2172, 0.2512], ["Zr", 0.1152, 0.9869, 0.597], ["Zr", 0.5765, 0.843, 0.565], ["O", 0.9877, 0.3764, 0.6109], ["Mg", 0.1237, 0.5854, 0.8459], ["O", 0.886, 0.9168, 0.307], ["O", 0.8651, 0.1803, 0.6834], ["O", 0.1457, 0.9454, 0.3085], ["O", 0.5857, 0.0313, 0.5525], ["O", 0.6803, 0.4127, 0.2356], ["Zr", 0.5503, 0.4252, 0.3006], ["Zr", 0.7456, 0.1893, 0.6118], ["O", 0.4202, 0.8081, 0.5003], ["O", 0.2498, 0.4031, 0.5882], ["O", 0.946, 0.1675, 0.3447], ["O", 0.5336, 0.0395, 0.7968], ["Zr", 0.2754, 0.431, 0.759], ["O", 0.256, 0.0388, 0.455], ["O", 0.308, 0.7065, 0.8824], ["O", 0.7021, 0.8171, 0.5125], ["Mg", 0.9798, 0.334, 0.3903], ["O", 0.1678, 0.5978, 0.5514], ["O", 0.0163, 0.4007, 0.2373], ["Zr", 0.2117, 0.6322, 0.4654], ["Mg", 0.3724, 0.8759, 0.8349], ["O", 0.5266, 0.2579, 0.3487], ["O", 0.6976, 0.8938, 0.7327], ["O", 0.0209, 0.7339, 0.378], ["O", 0.1126, 0.4454, 0.7863], ["Mg", 0.9548, 0.4892, 0.5482], ["Mg", 0.2135, 0.3264, 0.5125], ["O", 0.1564, 0.3769, 0.6874], ["O", 0.2934, 0.9698, 0.5874], ["O", 0.5044, 0.0566, 0.4252], ["O", 0.0941, 0.1449, 0.5487], ["O", 0.9949, 0.9954, 0.4133], ["O", 0.4313, 0.7103, 0.6294], ["O", 0.7325, 0.6592, 0.7065], ["Zr", 0.0421, 0.2181, 0.6216], ["Zr", 0.046, 0.8559, 0.446], ["Zr", 0.6056, 0.6082, 0.4524], ["Zr", 0.2107, 0.7941, 0.315], ["O", 0.6984, 0.7969, 0.622], ["Mg", 0.3804, 0.3583, 0.6262], ["Mg", 0.919, 0.2037, 0.2648], ["O", 0.375, 0.3556, 0.4698], ["O", 0.845, 0.0929, 0.5772], ["O", 0.8158, 0.2678, 0.7771], ["Zr", 0.8003, 0.4204, 0.8215], ["O", 0.0254, 0.6778, 0.2639], ["O", 0.4003, 0.6089, 0.4438], ["O", 0.2115, 0.7558, 0.7904], ["O", 0.1249, 0.2243, 0.2567], ["O", 0.4189, 0.477, 0.2617], ["O", 0.4195, 0.6324, 0.7598], ["O", 0.0139, 0.0499, 0.6648], ["O", 0.6231, 0.9598, 0.3528], ["O", 0.5114, 0.4966, 0.3751], ["O", 0.2615, 0.1621, 0.6426], ["O", 0.106, 0.6036, 0.684], ["O", 0.7743, 0.3568, 0.6614], ["Zr", 0.4329, 0.1776, 0.7993], ["O", 0.9428, 0.4106, 0.8793], ["O", 0.9601, 0.8067, 0.6287], ["Zr", 0.6697, 0.4542, 0.6936], ["O", 0.4699, 0.4746, 0.6908], ["O", 0.6537, 0.7719, 0.4021], ["H", 0.3039, 0.216, 0.2366], ["H", 0.6328, 0.3327, 0.2106], ["H", 0.3613, 0.1215, 0.2632], ["H", 0.3725, 0.7426, 0.245], ["H", 0.9441, 0.3237, 0.8794], ["H", 0.6011, 0.2722, 0.9057], ["H", 0.3557, 0.6868, 0.9119], ["H", 0.2522, 0.0103, 0.8864]]}, "structure_after_r2scan": {"lattice_angstrom": [[10.97, 0.0, 0.0], [-5.485, 9.5, 0.0], [0.0, 0.0, 23.55]], "sites_fractional": [["W", 0.145, 0.7073, 0.061], ["S", 0.8109, 0.3735, 0.9947], ["S", 0.8142, 0.3745, 0.1272], ["W", 0.311, 0.0395, 0.0617], ["S", 0.978, 0.7067, 0.9941], ["S", 0.9779, 0.7071, 0.1276], ["W", 0.144, 0.206, 0.0611], ["S", 0.8117, 0.8732, 0.994], ["S", 0.8115, 0.8736, 0.1277], ["W", 0.3112, 0.5402, 0.0607], ["S", 0.9779, 0.2063, 0.994], ["S", 0.9763, 0.2053, 0.1273], ["W", 0.4773, 0.8738, 0.0613], ["S", 0.1443, 0.5401, 0.9942], ["S", 0.1453, 0.5407, 0.127], ["W", 0.4784, 0.3743, 0.0616], ["S", 0.1452, 0.0399, 0.9945], ["S", 0.144, 0.0397, 0.1281], ["W", 0.6453, 0.707, 0.0609], ["S", 0.3114, 0.3729, 0.9946], ["S", 0.3096, 0.3733, 0.1279], ["W", 0.8106, 0.0393, 0.0606], ["S", 0.4789, 0.7076, 0.995], ["S", 0.4781, 0.7069, 0.1276], ["W", 0.6454, 0.2069, 0.0613], ["S", 0.311, 0.8742, 0.9947], ["S", 0.3106, 0.8728, 0.1285], ["W", 0.8112, 0.5404, 0.061], ["S", 0.4776, 0.2067, 0.9954], ["S", 0.4792, 0.2069, 0.1276], ["W", 0.978, 0.8734, 0.061], ["S", 0.6443, 0.5396, 0.9943], ["S", 0.6451, 0.542, 0.1277], ["W", 0.9786, 0.3733, 0.0606], ["S", 0.6437, 0.0401, 0.9942], ["S", 0.6448, 0.0397, 0.1279], ["O", 0.2872, 0.737, 0.3869], ["O", 0.6116, 0.3487, 0.7648], ["O", 0.8733, 0.5114, 0.7401], ["Mg", 0.9082, 0.0168, 0.5091], ["Zr", 0.6874, 0.0623, 0.7405], ["Zr", 0.5845, 0.0994, 0.3287], ["Zr", 0.0978, 0.0855, 0.3252], ["O", 0.995, 0.522, 0.4624], ["Zr", 0.4285, 0.2171, 0.4275], ["Zr", 0.8081, 0.721, 0.5674], ["O", 0.7746, 0.3005, 0.5361], ["O", 0.9606, 0.4676, 0.3451], ["Zr", 0.5686, 0.6874, 0.6977], ["Zr", 0.8904, 0.4624, 0.2695], ["O", 0.8241, 0.5452, 0.5718], ["Zr", 0.3712, 0.9606, 0.509], ["O", 0.2925, 0.2489, 0.7835], ["O", 0.1797, 0.7894, 0.4875], ["O", 0.808, 0.0649, 0.4533], ["O", 0.2722, 0.2228, 0.3714], ["Mg", 0.8785, 0.8605, 0.6968], ["O", 0.7475, 0.2125, 0.2766], ["Zr", 0.0498, 0.7137, 0.7529], ["Zr", 0.6943, 0.1536, 0.4705], ["O", 0.0403, 0.8866, 0.7468], ["O", 0.4019, 0.9596, 0.2942], ["O", 0.2858, 0.667, 0.2614], ["Mg", 0.4907, 0.7991, 0.4068], ["O", 0.9604, 0.6168, 0.8328], ["O", 0.4995, 0.1861, 0.5095], ["Zr", 0.2238, 0.5551, 0.626], ["O", 0.9813, 0.882, 0.5264], ["O", 0.3584, 0.0712, 0.7295], ["Zr", 0.2238, 0.4428, 0.2587], ["O", 0.6472, 0.4173, 0.4514], ["O", 0.5884, 0.062, 0.6679], ["Zr", 0.8501, 0.5137, 0.407], ["O", 0.6126, 0.3075, 0.8671], ["O", 0.5479, 0.3134, 0.621], ["Zr", 0.9638, 0.3878, 0.7095], ["Mg", 0.4228, 0.0993, 0.6504], ["Zr", 0.8057, 0.9539, 0.3764], ["O", 0.1849, 0.4333, 0.3386], ["O", 0.781, 0.2867, 0.4083], ["Mg", 0.1822, 0.0825, 0.724], ["Zr", 0.6336, 0.3844, 0.5415], ["Zr", 0.307, 0.4184, 0.3975], ["O", 0.8323, 0.6748, 0.4561], ["O", 0.5956, 0.5484, 0.5422], ["O", 0.3329, 0.0229, 0.8627], ["O", 0.1424, 0.388, 0.4519], ["O", 0.7679, 0.5488, 0.3256], ["Mg", 0.9305, 0.756, 0.3081], ["O", 0.3867, 0.2122, 0.2519], ["Zr", 0.1196, 0.9807, 0.5974], ["Zr", 0.5809, 0.8362, 0.5656], ["O", 0.9934, 0.3693, 0.6107], ["Mg", 0.129, 0.5808, 0.8457], ["O", 0.8884, 0.9101, 0.3069], ["O", 0.8711, 0.1739, 0.6839], ["O", 0.1488, 0.9393, 0.3088], ["O", 0.591, 0.0253, 0.5527], ["O", 0.6829, 0.4112, 0.2348], ["Zr", 0.5525, 0.4191, 0.3015], ["Zr", 0.7519, 0.1825, 0.612], ["O", 0.426, 0.8033, 0.4997], ["O", 0.2552, 0.3969, 0.5891], ["O", 0.9478, 0.1603, 0.3452], ["O", 0.5411, 0.0372, 0.7974], ["Zr", 0.2806, 0.4247, 0.76], ["O", 0.2611, 0.0331, 0.4558], ["O", 0.3113, 0.7077, 0.8838], ["O", 0.705, 0.8081, 0.5129], ["Mg", 0.9851, 0.3287, 0.3907], ["O", 0.174, 0.5925, 0.5516], ["O", 0.019, 0.3952, 0.237], ["Zr", 0.2175, 0.6262, 0.4661], ["Mg", 0.377, 0.8733, 0.8335], ["O", 0.5304, 0.2513, 0.3483], ["O", 0.7024, 0.8879, 0.7329], ["O", 0.0249, 0.7281, 0.3782], ["O", 0.1191, 0.4389, 0.7879], ["Mg", 0.9604, 0.4831, 0.5486], ["Mg", 0.2177, 0.3197, 0.5136], ["O", 0.1619, 0.3732, 0.6883], ["O", 0.2978, 0.9642, 0.5875], ["O", 0.5103, 0.0543, 0.4248], ["O", 0.0986, 0.138, 0.5495], ["O", 0.0003, 0.9879, 0.412], ["O", 0.4355, 0.7037, 0.6296], ["O", 0.7388, 0.6548, 0.7082], ["Zr", 0.0487, 0.2123, 0.6231], ["Zr", 0.0516, 0.8498, 0.4468], ["Zr", 0.6095, 0.6005, 0.4533], ["Zr", 0.2122, 0.7868, 0.3155], ["O", 0.702, 0.7878, 0.622], ["Mg", 0.3873, 0.3523, 0.626], ["Mg", 0.9211, 0.1991, 0.2661], ["O", 0.3791, 0.3489, 0.4706], ["O", 0.8495, 0.0842, 0.5783], ["O", 0.8223, 0.2636, 0.7774], ["Zr", 0.8055, 0.4157, 0.8216], ["O", 0.0274, 0.6711, 0.2635], ["O", 0.4044, 0.6014, 0.4443], ["O", 0.2184, 0.7505, 0.7888], ["O", 0.1265, 0.218, 0.2572], ["O", 0.42, 0.4716, 0.2635], ["O", 0.426, 0.6246, 0.7608], ["O", 0.0177, 0.0419, 0.6652], ["O", 0.6264, 0.9522, 0.3534], ["O", 0.5145, 0.4864, 0.3765], ["O", 0.265, 0.1571, 0.6429], ["O", 0.1103, 0.5972, 0.684], ["O", 0.7812, 0.3496, 0.6622], ["Zr", 0.4398, 0.1735, 0.7983], ["O", 0.9456, 0.3999, 0.879], ["O", 0.9647, 0.7995, 0.6289], ["Zr", 0.6778, 0.4502, 0.6926], ["O", 0.4782, 0.4696, 0.6898], ["O", 0.6584, 0.763, 0.402], ["H", 0.3012, 0.213, 0.2407], ["H", 0.6356, 0.3273, 0.2119], ["H", 0.3605, 0.1167, 0.2642], ["H", 0.3833, 0.7338, 0.2532], ["H", 0.9503, 0.3154, 0.8733], ["H", 0.603, 0.2713, 0.9051], ["H", 0.3642, 0.6853, 0.9099], ["H", 0.2414, 0.9974, 0.8773]]}, "definitions": "The barrier for holes is the channel's valence edge less the insulator's, and that for electrons is the insulator's conduction edge less the channel's. By our own rule, the glass's valence edge passes over one filled level for every 20 anions, which in oxides usually puts it 0.2 to 0.7 eV under the highest, and with nitrogen can put it further. Its conduction edge passes over up to as many empty levels that are spread over fewer than ten atoms.", "run_times": ["r²SCAN and HSE06 on the channel in our DFT code, 2 runs (3 to 12 atoms): 22 to 28 s each on 16 vCPUs (AMD EPYC, Intel Xeon).", "melt, quench and vibrations of the glass with PET-MAD, 6 runs (108 atoms): 1,157 to 1,258 s each on 4 vCPUs (Intel Xeon).", "r²SCAN relaxation of the glass in our DFT code, 6 runs (108 atoms): 94 to 515 s each on 16 vCPUs (AMD EPYC, Intel Xeon).", "levels of the glass in our DFT code, once with HSE06 and twice with dielectric-dependent PBE0, 6 runs (108 atoms): 250 to 481 s each on 16 vCPUs (AMD EPYC).", "melt and quench of the film with PET-MAD, 16 runs (128 atoms): 1,158 to 2,817 s each on 4 vCPUs (AMD EPYC, Intel Xeon).", "relaxation of the sheet on the film with PET-MAD and D3, 16 runs (164 atoms): 491 to 962 s each on 4 vCPUs (AMD EPYC).", "r²SCAN+rVV10 relaxation of the stack in our DFT code, 16 runs (164 atoms): 63 to 122 s each on 16 vCPUs (AMD EPYC)."]}